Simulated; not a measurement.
{"formula": "AgMgVO4", "space_group": "Pnma", "property": "point defect", "of": {"defect": "Mg on V's site"}, "method": {"name": "HSE06 supercell at one k-point, with the atoms held where r²SCAN left them after a search in PBEsol, and corrected for its size", "program": "VASP 6.6.1, with our DFT code for the band gap and the permittivities, and pydefect 0.10.1 for the correction", "known_error": "This sort of defect wasn't checked systematically, but donors' levels deeper than 0.1 eV were 0.3 eV from measured ones on average, and anion vacancies' 0.5 eV."}, "notes": ["Charges from +3 to −3 were calculated, in a supercell of 112 atoms whose images lie 11.6 Å apart. There, at one mean-value k-point, away from Γ, VASP relaxed 26 defect structures with PBEsol, and then, with r²SCAN, the best at each charge that the defect held. A relaxation stops, often at its first step in the second functional, once it is predicted to gain under 4 meV more in the first or 8 meV in the second, and that gain is counted. One that runs out of steps may have up to 50 meV left. The size correction (after Kumagai and Oba) uses a static permittivity of 13 to 30 by axis.", "Each charge's spin was chosen at a k-point that splits degenerate levels, and in PBEsol unless another came close there, so a higher one may be the true one. This Mg has no valence electron left to give once the defect's charge is −3, so at +1 the further holes are on the host's atoms. Only the nearest neighbours are listed, so longer bonds may be left out.", "The remaining notes are on the crystal's structure and ground state.", "r²SCAN puts Cu's and Ag's filled d levels too high, so such a compound's gap is typically 0.8 to 1.5 eV too narrow, and can close."], "caution": "Some of these results are doubtful; see the notes after them.", "structure": {"cell": {"a": 9.408, "b": 6.705, "c": 5.315}, "sites": [["Ag", "4c", 0.1507, 0.25, 0.4973], ["Mg", "4a", 0, 0, 0], ["V", "4c", 0.3218, 0.25, 0.023], ["O", "4c", 0.1348, 0.25, 0.0584], ["O", "4c", 0.3841, 0.25, 0.7141], ["O", "8d", 0.1144, 0.5516, 0.6833]], "relaxed_in": "r²SCAN", "starting_structure": "a calculated one from the Materials Project"}, "values": {"host_band_gap_eV": 3.82, "stable_charges": [2, 1, 0, -1, -2, -3], "transition_levels": [{"charges": "+2/+1", "above_valence_band_eV": 0.29, "below_conduction_band_eV": 3.53}, {"charges": "+1/0", "above_valence_band_eV": 0.9, "below_conduction_band_eV": 2.92}, {"charges": "0/-1", "above_valence_band_eV": 1.12, "below_conduction_band_eV": 2.7}, {"charges": "-1/-2", "above_valence_band_eV": 1.75, "below_conduction_band_eV": 2.07}, {"charges": "-2/-3", "above_valence_band_eV": 2.46, "below_conduction_band_eV": 1.36}]}, "ground_state": {"method": "r²SCAN", "program": "our DFT code", "energy_above_hull_meV_per_atom": 11, "magnetic_order": "none"}, "notes_on_the_results": {"notes": ["VASP then ran HSE06 on eight of the defect's structures and on the perfect cell, with the atoms held. Those are the states that were stable in r²SCAN or might become so, and the hybrid hasn't tested any other charge. The valence-band top is the perfect cell's highest level, moved by r²SCAN's step from its k-point to the true top, and the gap of 3.8 eV is HSE06's by our DFT code.", "As the Fermi level rises through the gap, the defect's charge goes from +2 to +1, then 0, then −1, then −2, then −3. (+2/+1) lies 0.29 eV above the valence-band top and 3.53 eV below the conduction-band bottom. (+1/0) lies 0.90 eV above the valence-band top and 2.92 eV below the conduction-band bottom. (0/−1) lies 1.12 eV above the valence-band top and 2.70 eV below the conduction-band bottom. (−1/−2) lies 1.75 eV above the valence-band top and 2.07 eV below the conduction-band bottom. (−2/−3) lies 2.46 eV above the valence-band top and 1.36 eV below the conduction-band bottom.", "Counting from the valence-band top, the study from r²SCAN's energies, in the same gap, has (+2/+1) at 0.70 eV; (+1/0) at 1.17 eV; (0/−1) at 1.41 eV; (−1/−2) at 2.00 eV; (−2/−3) at 2.53 eV. Not all of that study's levels are settled.", "At a charge of −3, it has 4 O at 1.93 Å, where V had 4 O at 1.69 to 1.77 Å. At a charge of −2, with one unpaired electron and 82% of the atoms' spin on two O and one Ag, it has 4 O at 1.89 to 1.95 Å, where V had 4 O at 1.69 to 1.77 Å, and lies 0.3 Å off the site, and one Ag atom has moved 0.7 Å towards the defect's site. At a charge of −1, with two unpaired electrons and 76% of the atoms' spin on three O and two Ag, it has 4 O at 1.91 to 1.99 Å, where V had 4 O at 1.69 to 1.77 Å, and lies 0.4 Å off the site, and 2 Ag atoms have moved 0.6 to 0.7 Å towards the defect's site. At a charge of 0, with one unpaired electron and 81% of the atoms' spin on two O and one Ag, it has 4 O at 1.92 to 2.06 Å, where V had 4 O at 1.69 to 1.77 Å, and lies 0.4 Å off the site, and 2 Ag atoms have moved 0.7 to 0.8 Å towards the defect's site. At a charge of +1, it has 5 O at 1.93 to 2.31 Å, where V had 4 O at 1.69 to 1.77 Å, and lies 0.6 Å off the site, and one Ag atom has moved 1.0 Å towards the defect's site.", "At a charge of −3, HSE06 leaves a force of 0.9 eV/Å, net of any in the perfect cell, on an atom, so that state might gain up to some tenths of an eV by relaxing.", "That near the valence-band top, and at so high a charge, (+2/+1) may not lie in the gap at all, given the error of the correction for the cell's size.", "In r²SCAN another spin lay about as low at a charge of +1 and 0. The hybrid wasn't run with that spin, so such a charge may be more stable than it seems here.", "The charge 0 is stable by only 0.11 eV, which is within this method's error, so it may not be stable at all. In such a compound of V, HSE06's gap may be too wide as well as too narrow, and the levels' depths err with it."]}, "run_times": {"this_property": ["Our DFT code, r²SCAN single point (28 atoms, 36 k-points): 16 s on 4 vCPUs (AMD EPYC).", "Our DFT code, HSE06 single point with band energies (28 atoms, 32 k-points, bands at 3 k-points): 2.3 min on 16 vCPUs (AMD EPYC).", "Our DFT code, r²SCAN single point with band energies (28 atoms, 64 k-points, bands at 4 k-points): 22 s on 4 vCPUs (AMD EPYC).", "Our DFT code, r²SCAN DFPT Γ-point phonons, permittivity and Born charges with their ground state (28 atoms, 48 k-points, further k-points of its own for the field's response): 2.2 min on 16 vCPUs (AMD EPYC).", "pydefect, finite-size charge corrections, 45 runs: 2 to 5 s each on 4 vCPUs (AMD EPYC), summing to 2.2 min.", "Its runs, timed or not, include those on the perfect crystal, and the semilocal search for the defect's structures."]}}